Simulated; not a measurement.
{"formula": "Al4SbAs3", "space_group": "P-43m", "property": "band gap", "method": {"name": "HSE06, without phonons or spin–orbit coupling, but for the values that name the coupling", "program": "dft", "known_error": "In our tests on 150 semiconductors to which it gave 1 to 4 eV, HSE06 missed the measured gap by 0.3 eV on average, and was up to about 1 eV too narrow in ionic ones."}, "notes": ["The change that spin–orbit coupling makes to the gap is from HSE06 made self-consistent with it.", "In our tests on 16 gaps under 4 eV, HSE06 with the coupling was 0.2 eV narrower than measured on average, and it can be 1 eV narrower in an ionic crystal."], "values": {"band_gap_eV": 1.36, "gap_type": "direct", "valence_top_at": "Γ", "conduction_bottom_at": "Γ", "least_direct_gap_eV": 1.36, "band_gap_with_spin_orbit_eV": 1.21, "least_direct_gap_with_spin_orbit_eV": 1.21}, "structure": {"cell": {"a": 5.79}, "sites": [["Al", "4e", 0.2591, 0.2591, 0.2591], ["Sb", "1a", 0, 0, 0], ["As", "3c", 0, 0.5, 0.5]], "relaxed_in": "r²SCAN+rVV10", "starting_structure": "an ordered model of a disordered alloy, made by putting other elements into a structure from the Materials Project or the Crystallography Open Database and relaxing it with the learned potential PET-OMat"}, "ground_state": {"method": "r²SCAN+rVV10", "program": "dft", "energy_above_hull_meV_per_atom": 30, "band_gap_eV": 1.06, "band_gap_with_spin_orbit_eV": 0.92, "magnetic_order": "none"}, "run_times": {"this_property": ["HSE06 single point with band energies (8 atoms, 5×5×5 k-mesh, bands at 1 k-point): 22 s on 16 vCPUs (AMD EPYC).", "HSE06 single point (8 atoms, 3×3×3 k-mesh): 7 s on 16 vCPUs (AMD EPYC).", "HSE06+SOC single point (8 atoms, 3×3×3 k-mesh): 24 s on 16 vCPUs (AMD EPYC).", "Together these used 14 vCPU-minutes."]}}